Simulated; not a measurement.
{"formula": "CoNi14Pt", "space_group": "Amm2", "property": "relaxed structure and formation energy", "method": {"name": "r²SCAN", "program": "dft", "known_error": "On magnetic metals in our tests, it missed measured formation enthalpies by 0.08 eV per atom and volumes by 2% on average. Its competing phases and elements may have used any of our builds. Put on one zero, their energies agreed within 0.13 meV per atom in nine of ten, but about one magnetic run in fifty ended in another state."}, "notes": ["A learned potential took the relaxation's first steps, and DFT finished it. No distortion of lower symmetry was looked for, except any that an order of spins or orbitals brings, so the crystal may be unstable against one.", "The values with spin–orbit coupling rest on a further run, with no atom moved and the spins started along c. All the others leave it out.", "The hull is built from a list of measured and predicted phases of these elements, in the same method. Most of those were relaxed by a learned potential and then loosely by DFT, which in a few left the potential's cell as it was.", "In our tests the cohesive energies of 22 transition metals missed by 0.4 eV per atom on average, and a compound carries its elements' errors in proportion.", "The states at the Fermi level are averaged over about 0.1 eV.", "A label such as Ni1 counts that element's sites, in the structure's order.", "The formation energy is relative to ferromagnetic fcc Co (lower in r²SCAN than its usual form), ferromagnetic fcc Ni and fcc Pt.", "Our list of phases has no other structure of this formula, so none was compared.", "r²SCAN puts the magnetic metals Cr, Fe and Co too low in energy beside many of their compounds, so one that has been made can seem unstable, most of all where that element is among its competing phases. In our tests, the formation energies of CoSb, Co₂P, Zr₂Co, HfCo₂, FeGe, FeSi and Cr₃Si lay about 0.1 to 0.2 eV per atom above measured ones, but those of Pt's alloys with Cr or Fe (CrPt₃, FePt, FePt₃ and Fe₃Pt) lay about as far below.", "r²SCAN can give a metal moments that are too large, or that the real one lacks, and can choose the wrong order."], "values": {"formation_energy_eV_per_atom": 0.003, "energy_above_hull_meV_per_atom": 29, "cohesive_energy_eV_per_atom": 4.72, "band_gap_eV": 0.0, "states_at_fermi_level_per_eV_per_atom": 1.11, "unenhanced_sommerfeld_coefficient_mJ_per_K2_per_mol_of_atoms": 2.62, "density_g_per_cm3": 10.21, "volume_Å3_per_atom": 10.93, "magnetic_order": "ferromagnetic", "kind_of_order_is_decided_in_this_method": true, "net_moment_μB_per_formula_unit": 12.51, "formation_energy_with_spin_orbit_eV_per_atom": 0.003, "band_gap_with_spin_orbit_eV": 0.0, "states_at_fermi_level_with_spin_orbit_per_eV_per_atom": 1.13, "dimensions_of_bonding": 3, "is_polar": true, "nearest_neighbours_Å": {"Ni–Ni": 2.44, "Co–Ni": 2.48, "Co–Pt": 2.49}, "neighbours": {"Co": "10 Ni (2 at 2.48, 4 at 2.50 and 4 at 2.51 Å) and 2 Pt at 2.49 Å [anticuboctahedron]", "Ni1, Ni2 and Ni6": "12 Ni at 2.44 to 2.50 Å [anticuboctahedron]", "Ni3": "11 Ni (2 at 2.48, 5 at 2.49 and 4 at 2.50 Å) and 1 Co at 2.50 Å [cuboctahedron]", "Ni4": "11 Ni at 2.44 to 2.53 Å and 1 Pt at 2.54 Å [cuboctahedron]", "Ni5": "2 Co at 2.48 and 2.50 Å, 8 Ni at 2.48 to 2.53 Å and 2 Pt at 2.49 Å [anticuboctahedron]", "Ni7": "10 Ni at 2.44 to 2.53 Å, 1 Co at 2.51 Å and 1 Pt at 2.54 Å [cuboctahedron]", "Pt": "2 Co at 2.49 Å and 10 Ni (4 at 2.49 and 6 at 2.54 Å) [anticuboctahedron]"}, "lowest_mixture_of_other_formulas": [{"formula": "CoNi8", "space_group": "I4/mmm", "share_of_atoms": 0.562, "formation_energy_eV_per_atom": -0.007, "structure_is_from": "Alexandria"}, {"formula": "Ni3Pt", "space_group": "Pm-3m", "share_of_atoms": 0.25, "formation_energy_eV_per_atom": -0.09, "structure_is_from": "the Materials Project"}, {"formula": "Ni", "share_of_atoms": 0.188}], "energy_above_that_mixture_meV_per_atom": 29}, "structure": {"cell": {"a": 8.139, "b": 4.977, "c": 8.636}, "sites": [["Co", "2a", 0, 0, 0], ["Ni", "2b", 0.5, 0, 0.1667], ["Ni", "2b", 0.5, 0, 0.6676], ["Ni", "4c", 0.2503, 0, 0.8333], ["Ni", "4c", 0.256, 0, 0.3308], ["Ni", "4d", 0, 0.2496, 0.2485], ["Ni", "4e", 0.5, 0.2491, 0.9165], ["Ni", "8f", 0.2547, 0.2454, 0.0838], ["Pt", "2a", 0, 0, 0.4986]], "relaxed_in": "r²SCAN", "before_relaxation": {"source": "a calculated one from the Alexandria database", "space_group": "Amm2", "cell": {"a": 8.206, "b": 5.041, "c": 8.723}, "sites": [["Co", "2a", 0, 0, 0], ["Ni", "2b", 0.5, 0, 0.1659], ["Ni", "2b", 0.5, 0, 0.6666], ["Ni", "4c", 0.25, 0, 0.8336], ["Ni", "4c", 0.2558, 0, 0.3309], ["Ni", "4d", 0, 0.2494, 0.2488], ["Ni", "4e", 0.5, 0.2492, 0.9159], ["Ni", "8f", 0.2543, 0.2463, 0.0837], ["Pt", "2a", 0, 0, 0.499]]}}, "run_times": {"relaxation_and_ground_state": ["The learned potential PET-OMat, first guess at the structure, which DFT may not use (16 atoms): 10 s on 4 vCPUs (AMD EPYC).", "r²SCAN single point, 2 runs (16 atoms): 30 s (180 k-points, light settings) and 48 s (48 k-points, spin-polarised) on 4 vCPUs (Intel Xeon).", "r²SCAN single point, 58 runs (spin-polarised): from 14 s (16 atoms, 180 k-points, light settings) to 9.8 min (32 atoms, 450 k-points) on 16 vCPUs, summing to 46 min.", "r²SCAN relaxation, 5 runs (spin-polarised): from 44 s (16 atoms, 240 k-points, 5 steps) to 3.1 min (16 atoms, 1,296 k-points, 4 steps) on 16 vCPUs, summing to 10 min.", "r²SCAN single point with band energies (16 atoms, 1,296 k-points, bands at 223 k-points, spin-polarised): 3.1 min on 16 vCPUs (AMD EPYC).", "r²SCAN single point with density of states (16 atoms, 108 k-points, 864-point k-mesh for the density of states, spin-polarised): 51 s on 16 vCPUs (AMD EPYC).", "r²SCAN+SOC single point with density of states (16 atoms, 108 k-points, 864-point k-mesh for the density of states): 2.0 min on 16 vCPUs (AMD EPYC).", "Together these used 17 vCPU-hours."]}}